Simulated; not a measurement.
{"formula": "Ba2CaMgAl2F14", "space_group": "C2/c", "property": "Seebeck coefficient against doping and temperature", "of": {"carriers": "holes"}, "method": {"name": "Boltzmann equation at a constant relaxation time, on HSE06's bands with spin–orbit coupling, as our own script fitted them to its levels and r²SCAN's", "program": "The DFT code and BoltzTraP2 26.3.1", "known_error": "In our only tests with gaps over 1 eV in r²SCAN, on three oxides and TiCoSb, whose gaps reach 2.2 eV, it fell short of all 14 measured coefficients, typically by a third. Our checks add no k-points between the lines that a note describes, so a value can occasionally be off by several times what they show, above all where many bands cross near an edge, as in a supercell."}, "notes": ["Each mass is that of one parabolic band with as many holes and the same conductivity or Seebeck coefficient.", "While one sign of carrier conducts, the coefficient depends on how the relaxation time changes with energy, and not on its length. The second set of values has scattering in proportion to the density of states, which in doped crystals missed measurements by more, nearly always falling short, and sometimes had the wrong sign.", "Doping only moves the Fermi level in the static crystal's bands, which is crude at 10²¹ per cm³. Phonon drag and polarons are left out, and whether the crystal can be so doped or so heated isn't calculated.", "The remaining notes are on the crystal's structure and ground state.", "The gap of a halide in r²SCAN is typically 25 to 35% too narrow, by our tests."], "caution": "Some of these results are doubtful; see the notes after them.", "values": {"net_doping_per_cm3": [1e+18, 1e+19, 1e+20, 1e+21], "seebeck_coefficient_microvolt_per_K": {"300 K": [767, 568, 371, 178], "600 K": [816, 618, 419, 220], "900 K": [840, 641, 443, 242]}, "seebeck_coefficient_with_scattering_by_density_of_states_microvolt_per_K": {"300 K": [721, 523, 325, 136], "600 K": [794, 596, 398, 201], "900 K": [830, 632, 433, 235]}, "seebeck_coefficient_by_axis_microvolt_per_K": {"best conducting": {"300 K": [767, 568, 371, 178], "600 K": [814, 616, 418, 217], "900 K": [836, 637, 438, 238]}, "second": {"300 K": [767, 568, 371, 180], "600 K": [818, 620, 421, 222], "900 K": [841, 643, 444, 244]}, "third": {"300 K": [null, null, null, null], "600 K": [null, null, null, null], "900 K": [null, null, null, null]}}, "conductivity_over_relaxation_time_1e18_per_ohm_m_s": {"300 K": [0.0027, 0.027, 0.26, 2.4], "600 K": [0.0017, 0.017, 0.16, 1.5], "900 K": [0.0012, 0.012, 0.11, 1.1]}, "conductivity_over_relaxation_time_by_axis_1e18_per_ohm_m_s": {"best conducting": {"300 K": [0.0052, 0.052, 0.52, 4.7], "600 K": [0.0032, 0.032, 0.32, 3.0], "900 K": [0.0022, 0.022, 0.22, 2.1]}, "second": {"300 K": [0.0027, 0.027, 0.27, 2.5], "600 K": [0.0017, 0.017, 0.17, 1.6], "900 K": [0.0012, 0.012, 0.12, 1.1]}, "third": {"300 K": [null, null, null, null], "600 K": [null, null, null, null], "900 K": [null, null, null, null]}}, "fermi_level_below_the_valence_band_top_eV": {"300 K": [-0.18, -0.12, -0.06, 0.01], "600 K": [-0.41, -0.29, -0.17, -0.05], "900 K": [-0.66, -0.48, -0.3, -0.11]}, "conductivity_mass_in_electron_masses": {"300 K": [11, 11, 11, 12], "600 K": [17, 17, 17, 18], "900 K": [24, 24, 25, 26]}, "seebeck_mass_in_electron_masses": {"300 K": [8.3, 8.3, 8.3, 7.9], "600 K": [6.1, 6.1, 6.1, 5.7], "900 K": [4.9, 4.9, 4.8, 4.6]}, "highest_power_factor_over_relaxation_time_1e10_W_per_m_K2_s": {"300 K": 7.6, "600 K": 7.4, "900 K": 6.3}, "doping_at_that_power_factor_per_cm3": {"300 K": 1e+21, "600 K": 1e+21, "900 K": 1e+21}, "seebeck_coefficient_at_that_power_factor_microvolt_per_K": {"300 K": 178, "600 K": 220, "900 K": 242}, "gap_of_these_bands_eV": 9.75}, "structure": {"cell": {"a": 13.57, "b": 5.198, "c": 14.58, "beta": 92.08}, "sites": [["Ba", "8f", 0.192, 0.4618, 0.1179], ["Ca", "4e", 0, 0.938, 0.25], ["Mg", "4a", 0, 0, 0], ["Al", "8f", 0.116, 0.4949, 0.3785], ["F", "8f", 0.0072, 0.4403, 0.6592], ["F", "8f", 0.0663, 0.0522, 0.1192], ["F", "8f", 0.0783, 0.3124, 0.4765], ["F", "8f", 0.1124, 0.2114, 0.9492], ["F", "8f", 0.1271, 0.218, 0.3063], ["F", "8f", 0.1587, 0.3017, 0.7847], ["F", "8f", 0.2406, 0.459, 0.422]], "relaxed_in": "r²SCAN", "starting_structure": "a measured one from the Crystallography Open Database"}, "ground_state": {"method": "r²SCAN", "program": "dft", "energy_above_hull_meV_per_atom": 0, "magnetic_order": "none"}, "notes_on_the_results": {"notes": ["The holes are so heavy that they may hop rather than move in bands, which the calculation assumes.", "The bands are r²SCAN's, corrected by a fit to HSE06's own levels at 36 k-points. Near the edges the fit misses a point that is left out of it by about 2 meV, on average.", "The bands have a gap of 9.75 eV, against a gap of 8.43 eV in r²SCAN with spin–orbit coupling.", "The sums count the calculated bands' states within 1.2 eV of the band edges, with BoltzTraP2's limit on the Fermi function's argument (fd._FD_XMAX) set to 60. For the second set, our script finds the mean squared velocity at each energy in bins of 0.005 meV, on up to eight randomly shifted k-meshes.", "BoltzTraP2 interpolated the bands from 538 k-points that symmetry leaves distinct, and misses further points near the edges by about 1 meV. The crystal's lattice planes lie up to 14.6 Å apart, so each k-point near a band edge was put on a line of 16 across the zone, at right angles to those planes. As a check, the sums were repeated with lines of half as many, and with a Fourier series that is smoother from one line to the next, each time with other random shifts. That changes the given tables of Seebeck coefficients and conductivities by 5% or less, with a coefficient's size taken as at least 86 μV/K and at most 500. Any that it changes by over 5%, or doesn't give, is null, as is an axis's coefficient wherever its conductivity is. So is any mass or power factor that rests on one, or itself changes by over 10%, or whose best doping isn't settled. The values along an axis are null wherever it conducts under 2% as well as the best, since the fit's errors of a few meV can exceed the bands' own dispersion along it.", "The values without an axis are for grains of all orientations side by side. In so low a symmetry the axes are the conductivity's principal ones, which are found anew at each doping and temperature. It can conduct under 5% as well along the third as it does at best, so the coefficient there is of little use.", "The highest power factor is sought among the dopings of 10¹⁷ to 10²¹ per cm³ that give the coefficient the carriers' own sign, and leave the Fermi level within 0.5 eV of the gap. At 300, 600 and 900 K it is still rising at one of those limits."]}, "run_times": {"this_property": ["r²SCAN+SOC single point with band energies, 6 runs (40 atoms, 24 k-points): from 27 s (bands at 6 k-points) to 82 s (bands at 31 k-points) on 16 vCPUs (AMD EPYC), summing to 6.5 min.", "Gaussian-process model of a hybrid's correction to the bands, 3 runs: 1 to 2 s each on 4 vCPUs (AMD EPYC), summing to 5 s.", "HSE06+SOC single point with band energies, 5 runs (40 atoms, 12 k-points, bands at 6 k-points, light settings): 6.5 to 7.9 min each on 8 vCPUs (AMD EPYC), summing to 37 min.", "r²SCAN+SOC single point with band energies, 8 runs (40 atoms, 24 k-points): from 1.7 min (bands at 51 k-points) to 8.0 min (bands at 52 k-points) on 16 vCPUs (Intel Xeon), summing to 32 min.", "BoltzTraP2, band interpolation and Boltzmann transport, 3 runs (40 atoms, 38 bands): from 35 s (274 irreducible k-points) to 62 s (538 irreducible k-points) on 4 vCPUs, summing to 2.4 min.", "Together these used 15 vCPU-hours."]}}